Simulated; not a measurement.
{"formula": "La5Sn2Bi2", "space_group": "Cmce", "property": "magnetic ground state among collinear orders", "method": {"name": "r²SCAN+rVV10", "program": "dft", "known_error": "On metals with no moment on V to Ni or in an f shell in our tests, it told rightly whether a magnet has a net moment or is an antiferromagnet in 4 of 7, gave moments to 7 of 18 that have no magnetic order, and made weak magnets' moments several times too large. Its competing phases and elements may have used any of our builds. Put on one zero, their energies agreed within 0.13 meV per atom in nine of ten, but about one magnetic run in fifty ended in another state."}, "notes": ["The moments are spins alone, and a site's is that within a sphere whose radius is about 0.4 of its atom's shortest bond.", "A label such as La1 counts that element's sites, in the structure's order.", "The values with spin–orbit coupling rest on a further run, with no atom moved and the spins started along c. All the others leave it out.", "The polarisation is averaged over about 0.1 eV."], "caution": "Some of these results are doubtful; see the notes after them.", "values": {"magnetic_order": "ferromagnetic", "kind_of_order_is_decided_in_this_method": true, "net_moment_μB_per_formula_unit": 0.95, "magnetisation_T": 0.036, "site_moments_μB": {"La1": 0.18, "La2": 0.07}, "spin_polarisation_at_fermi_level_percent": 43, "with_spin_orbit": {"sizes_of_spin_moments_μB": {"La": {"from": 0.07, "to": 0.17}}, "net_spin_moment_μB_per_formula_unit": 0.92}, "without_it_on_the_same_k_points": {"sizes_of_spin_moments_μB": {"La": {"from": 0.07, "to": 0.17}}, "net_spin_moment_μB_per_formula_unit": 0.9}, "list_of_orders": [{"order": "parallel spins", "energy_meV_per_magnetic_atom": 0}, {"order": "no moments", "energy_meV_per_magnetic_atom": 15.6}]}, "structure": {"cell": {"a": 16.357, "b": 8.602, "c": 8.653}, "sites": [["La", "4a", 0, 0, 0], ["La", "16g", 0.1344, 0.1725, 0.3308], ["Sn", "8f", 0, 0.1285, 0.6288], ["Bi", "8d", 0.2052, 0, 0]], "relaxed_in": "r²SCAN+rVV10", "starting_structure": "a calculated one from the Alexandria database"}, "ground_state": {"method": "r²SCAN+rVV10", "program": "dft", "energy_above_hull_meV_per_atom": 0}, "notes_on_the_results": {"notes": ["By their coarse meshes of k-points, the list's energies can be several meV off.", "DFT often gives a metal weak moments that the real one lacks, so this one's may not be real.", "This is the lowest state found from eight collinear starts. The list's distances and energies, per magnetic atom, are from rougher runs with fewer k-points, on the structure relaxed from parallel spins. With the full k-points, and relaxed only where that promised a gain, the best other state lies 18.0 meV per magnetic atom higher. Most of the moment lies outside the spheres of the atoms that count as magnetic, so these energies aren't couplings between those atoms' spins. The atoms that count as magnetic here are 1/5 of the La."]}}